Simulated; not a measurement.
{"formula": "LiGaHfCl6", "space_group": "P-31c", "property": "Bader charges", "method": {"name": "r²SCAN+rVV10, with Bader's analysis of the density", "program": "our DFT code", "known_error": "In our tests on over 100 crystals, our DFT code's and VASP's mean charges of an element differed by 0.01 e in the median, and by about 0.3 e at most, in perchlorates, where our DFT code's match a calculation with all the electrons."}, "notes": ["A Bader charge is not an oxidation state: in a salt it's usually smaller, and in an alloy it also counts how the atoms share the space.", "Our own script averages the atoms' charges, and gives any maximum of the density on a bond between two like atoms of a non-metal or metalloid to those atoms.", "The values leave out spin–orbit coupling.", "The remaining notes are on the crystal's structure and ground state.", "The gap of a halide in r²SCAN+rVV10 is typically 25 to 35% too narrow, by our tests."], "values": {"mean_charges_e": {"Li": 0.91, "Ga": 0.81, "Hf": 2.5, "Cl": -0.7}, "mean_basin_volumes_Å3": {"Li": 3.6, "Ga": 23.1, "Hf": 11.5, "Cl": 31.5}}, "structure": {"cell": {"a": 6.479, "c": 12.593}, "sites": [["Li", "2c", "1/3", "2/3", 0.25], ["Ga", "2b", 0, 0, 0], ["Hf", "2d", "2/3", "1/3", 0.25], ["Cl", "12i", 0.01, 0.3735, 0.6374]], "relaxed_in": "r²SCAN+rVV10", "starting_structure": "a calculated one from the Alexandria database"}, "ground_state": {"method": "r²SCAN+rVV10", "program": "our DFT code", "energy_above_hull_meV_per_atom": 37, "magnetic_order": "none"}, "run_times": {"this_property": ["Our DFT code, r²SCAN+rVV10 single point with Bader charges (18 atoms, 108 k-points): 14 s on 16 vCPUs (Intel Xeon)."]}}